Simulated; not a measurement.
{"formula": "AgHfGeO5", "space_group": "C2/c", "property": "relaxed structure and formation energy", "method": {"name": "r²SCAN", "program": "dft", "known_error": "On oxides and halides in our tests, it missed measured formation enthalpies by 0.07 eV per atom and volumes by 1% on average. Its competing phases and elements may have used any of our builds. Put on one zero, their energies agreed within 0.13 meV per atom in nine of ten, but about one magnetic run in fifty ended in another state."}, "notes": ["A learned potential took the relaxation's first steps, and DFT finished it. No distortion of lower symmetry was looked for, except any that an order of spins or orbitals brings, so the crystal may be unstable against one.", "The values with spin–orbit coupling rest on a further run, with no atom moved and the spins started along c. All the others leave it out.", "The hull is built from a list of measured and predicted phases of these elements, in the same method. Most of those were relaxed by a learned potential and then loosely by DFT, which in a few left the potential's cell as it was.", "In our tests the cohesive energies of 22 transition metals missed by 0.4 eV per atom on average, and a compound carries its elements' errors in proportion.", "A label such as O1 counts that element's sites, in the structure's order.", "The formation energy is relative to fcc Ag, hcp Hf, diamond Ge and O₂ molecules.", "Our list of phases has no other structure of this formula, so none was compared.", "Its gap is called direct or indirect in the zone of the magnetic cell, which is twice as large as the crystal's primitive cell and folds its bands.", "r²SCAN can choose the wrong magnetic order, or give one to a crystal that really has none."], "caution": "Some of these results are doubtful; see the notes after them.", "values": {"formation_energy_eV_per_atom": -2.069, "energy_above_hull_meV_per_atom": 91, "cohesive_energy_eV_per_atom": 5.48, "band_gap_eV": 0.83, "gap_is_direct": false, "least_direct_gap_eV": 0.94, "density_g_per_cm3": 6.99, "volume_Å3_per_atom": 13.04, "magnetic_order": "antiferromagnetic", "kind_of_order_is_decided_in_this_method": true, "net_moment_μB_per_formula_unit": 0.0, "formation_energy_with_spin_orbit_eV_per_atom": -2.068, "band_gap_with_spin_orbit_eV": 0.83, "dimensions_of_bonding": 3, "is_polar": false, "nearest_neighbours_Å": {"Ge–O": 1.73, "Hf–O": 2.05, "Ag–O": 2.13}, "neighbours": {"Ag": "5 O (1 at 2.13, 2 at 2.16 and 2 at 2.74 Å) [2 more O at 3.05 Å]", "Hf": "6 O (2 at 2.05, 2 at 2.07 and 2 at 2.10 Å) [HfO₆ octahedron]", "Ge": "4 O (2 at 1.73 and 2 at 1.78 Å) [GeO₄ tetrahedron, angles 104 to 114°]", "O1": "2 Hf at 2.07 Å and 1 Ag at 2.13 Å", "O2": "1 Ge at 1.78 Å, 1 Hf at 2.10 Å and 1 Ag at 2.16 Å", "O3": "1 Ge at 1.73 Å, 1 Hf at 2.05 Å (Ge–O–Hf 135°) and 1 Ag at 2.74 Å"}, "shortest_distances_of_other_pairs_Å": {"Ag–Ge": 3.37, "Hf–Ge": 3.44, "Ag–Hf": 3.47, "Hf–Hf": 3.82}, "lowest_mixture_of_other_formulas": [{"formula": "HfGeO4", "space_group": "I4_1/a", "share_of_atoms": 0.75, "formation_energy_eV_per_atom": -2.828, "structure_is_from": "the Materials Project"}, {"formula": "AgO", "space_group": "P2_1/c", "share_of_atoms": 0.25, "formation_energy_eV_per_atom": -0.156, "structure_is_from": "the Materials Project"}], "energy_above_that_mixture_meV_per_atom": 91}, "structure": {"cell": {"a": 6.477, "b": 9.158, "c": 7.646, "beta": 113.1}, "sites": [["Ag", "4e", 0, 0.3193, 0.25], ["Hf", "4a", 0, 0, 0], ["Ge", "4e", 0, 0.6877, 0.25], ["O", "4e", 0, 0.0873, 0.25], ["O", "8f", 0.1389, 0.1931, 0.6484], ["O", "8f", 0.1788, 0.4238, 0.9279]], "relaxed_in": "r²SCAN", "before_relaxation": {"source": "a calculated one from the Alexandria database", "space_group": "C2/c", "cell": {"a": 6.578, "b": 9.258, "c": 7.761, "beta": 113.63}, "sites": [["Ag", "4e", 0, 0.3168, 0.25], ["Hf", "4a", 0, 0, 0], ["Ge", "4e", 0, 0.6881, 0.25], ["O", "4e", 0, 0.0828, 0.25], ["O", "8f", 0.1361, 0.1928, 0.6464], ["O", "8f", 0.1823, 0.4234, 0.926]]}}, "notes_on_the_results": {"notes": ["Through its 5 O, Ag shares edges with 2 Hf and 1 Ge, and corners with 2 Hf and 2 Ge. Through its 6 O, Hf shares edges with 2 Ag, and corners with 2 Ag, 2 Hf (Hf–O–Hf 135°) and 4 Ge. Through its 4 O, Ge shares an edge with 1 Ag, and corners with 2 Ag and 4 Hf.", "Without a U, the gap in r²SCAN of a compound with moments on an open d shell can be several times too narrow."]}, "run_times": {"relaxation_and_ground_state": ["The learned potential PET-MAD, first guess at the structure, which DFT may not use (16 atoms): 14 s on 4 vCPUs (AMD EPYC).", "r²SCAN single point, 2 runs (16 atoms): 12 s (100 k-points, light settings) and 15 s (45 k-points, spin-polarised) on 4 vCPUs (AMD EPYC).", "r²SCAN single point, 18 runs (spin-polarised): from 7 s (16 atoms, 96 k-points, light settings) to 46 s (32 atoms, 96 k-points) on 16 vCPUs (AMD EPYC), summing to 4.9 min.", "r²SCAN relaxation (16 atoms, 100 k-points, spin-polarised, 5 steps): 21 s on 16 vCPUs (AMD EPYC).", "r²SCAN single point with band energies, 3 runs (32 atoms, spin-polarised): from 37 s (32 k-points, bands at 15 k-points) to 2.0 min (96 k-points, bands at 203 k-points) on 16 vCPUs (AMD EPYC), summing to 4.1 min.", "r²SCAN+SOC single point with band energies (32 atoms, 32 k-points, bands at 15 k-points): 80 s on 16 vCPUs (AMD EPYC).", "Together these used 2.9 vCPU-hours."]}}